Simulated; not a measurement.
{"formula": "DyCuGe", "space_group": "P6_3mc", "property": "Seebeck coefficient against doping and temperature", "of": {"carriers": "electrons"}, "method": {"name": "Boltzmann equation at a constant relaxation time, on HSE06's bands without spin–orbit coupling, as our own script fitted them to its levels and r²SCAN's", "program": "Our DFT code and BoltzTraP2 26.3.1", "known_error": "In our tests on five undoped semimetals at 300 K, it had the wrong sign in two, and missed the measured coefficients by 8 to 79 μV/K, while it gave another, Fe₂VAl, a false gap of about 1 eV. In later tests with our DFT code on ScAs and WSi₂, whose bands overlap by over 1 eV, it had the right signs, and missed their small coefficients by up to 7 μV/K. Our only test on a doped crystal whose bands overlap by over 0.1 eV in r²SCAN was Cu₃SbSe₄, which is really a semiconductor, and there it missed measured coefficients by up to 370 μV/K. Those tests were with spin–orbit coupling."}, "notes": ["Each mass is that of one parabolic band with as many electrons and the same conductivity or Seebeck coefficient. Those are of the electrons alone, and count the undoped crystal's own among them.", "The values without an axis are for grains of all orientations side by side.", "While one sign of carrier conducts, the coefficient depends on how the relaxation time changes with energy, and not on its length. The second set of values has scattering in proportion to the density of states, which in doped crystals missed measurements by more, nearly always falling short, and sometimes had the wrong sign. Among undoped semimetals it had the measured sign in CoSi, NbP, NbAs, TaAs and ScAs, but on r²SCAN's bands not in Fe₂VAl.", "Doping only moves the Fermi level in the static crystal's bands, which is crude at 10²¹ per cm³. Phonon drag and polarons are left out, and whether the crystal can be so doped or so heated isn't calculated.", "The remaining notes are on the crystal's structure and ground state.", "Dy is calculated as trivalent, with its 4f electrons held in the core, so their moment and levels are left out. Its PAW file is pslibrary's, regenerated with an added f projector that was set by agreement with VASP."], "caution": "Some of these results are doubtful; see the notes after them.", "structure": {"cell": {"a": 4.212, "c": 7.305}, "sites": [["Dy", "2a", 0, 0, 0], ["Cu", "2b", "1/3", "2/3", 0.2231], ["Ge", "2b", "1/3", "2/3", 0.7708]], "relaxed_in": "r²SCAN", "starting_structure": "a calculated one from the Materials Project"}, "values": {"net_doping_per_cm3": [1e+18, 1e+19, 1e+20, 1e+21], "seebeck_coefficient_microvolt_per_K": {"300 K": [-18, -19, -19, -16], "600 K": [-31, -31, -32, -30], "900 K": [-35, -36, -37, -41]}, "seebeck_coefficient_with_scattering_by_density_of_states_microvolt_per_K": {"300 K": [-7, -7, -6, 7], "600 K": [1, 1, 0, 11], "900 K": [12, 12, 11, 17]}, "seebeck_coefficient_by_axis_microvolt_per_K": {"a": {"300 K": [-21, -21, -21, -16], "600 K": [-36, -36, -37, -31], "900 K": [-42, -43, -44, -41]}, "c": {"300 K": [0, 0, -2, -9], "600 K": [5, 5, 2, -20], "900 K": [8, 7, 3, -37]}}, "conductivity_over_relaxation_time_1e18_per_ohm_m_s": {"300 K": [110, 110, 110, 160], "600 K": [110, 110, 120, 150], "900 K": [110, 120, 120, 150]}, "conductivity_over_relaxation_time_by_axis_1e18_per_ohm_m_s": {"a": {"300 K": [140, 140, 150, 210], "600 K": [150, 150, 150, 210], "900 K": [150, 150, 150, 200]}, "c": {"300 K": [42, 42, 42, 47], "600 K": [44, 44, 44, 48], "900 K": [48, 48, 48, 51]}}, "undoped_seebeck_coefficient_microvolt_per_K": {"300 K": -18, "600 K": -30, "900 K": -35}, "undoped_seebeck_coefficient_with_scattering_by_density_of_states_microvolt_per_K": {"300 K": -7, "600 K": 1, "900 K": 12}, "undoped_seebeck_coefficient_by_axis_microvolt_per_K": {"a": {"300 K": -21, "600 K": -36, "900 K": -42}, "c": {"300 K": 0, "600 K": 5, "900 K": 8}}, "undoped_conductivity_over_relaxation_time_1e18_per_ohm_m_s": {"300 K": 110, "600 K": 110, "900 K": 110}, "undoped_conductivity_over_relaxation_time_by_axis_1e18_per_ohm_m_s": {"a": {"300 K": 140, "600 K": 150, "900 K": 150}, "c": {"300 K": 42, "600 K": 44, "900 K": 48}}, "undoped_carriers_of_each_sign_per_cm3": {"300 K": 5.2e+20, "600 K": 5.6e+20, "900 K": 6.2e+20}, "fermi_level_above_the_conduction_band_bottom_eV": {"300 K": [0.2, 0.2, 0.22, 0.35], "600 K": [0.2, 0.2, 0.21, 0.34], "900 K": [0.18, 0.18, 0.2, 0.32]}, "conductivity_mass_in_electron_masses": {"300 K": [0.3, 0.3, 0.31, 0.36], "600 K": [0.32, 0.32, 0.32, 0.38], "900 K": [0.35, 0.35, 0.35, 0.42]}, "seebeck_mass_in_electron_masses": {"300 K": [1.2, 1.2, 1.2, 1.1], "600 K": [1.1, 1.1, 1.2, 1.2], "900 K": [1.2, 1.2, 1.2, 1.2]}, "highest_power_factor_over_relaxation_time_1e10_W_per_m_K2_s": {"300 K": 4.7, "600 K": 14, "900 K": 25}, "doping_at_that_power_factor_per_cm3": {"300 K": 7e+20, "600 K": 6e+20, "900 K": 1e+21}, "seebeck_coefficient_at_that_power_factor_microvolt_per_K": {"300 K": -18, "600 K": -32, "900 K": -41}, "overlap_of_these_bands_eV": 1.29}, "ground_state": {"method": "r²SCAN", "program": "our DFT code", "energy_above_hull_meV_per_atom": 0, "magnetic_order_without_4f_moments": "none"}, "notes_on_the_results": {"notes": ["The bands are r²SCAN's, corrected by a fit to HSE06's own levels at 78 k-points. Near the edges the fit misses a point that is left out of it by about 20 meV, on average.", "The bands have an overlap of 1.29 eV, against an overlap of 1.10 eV in r²SCAN. A narrow gap or an overlap can change much with the method, and these results with it. The 4f electrons of Dy are held in the core. That leaves out their moments, which would scatter the carriers, and their levels, which may lie in the gap and trap them.", "Within 0.3 eV of their bottom, the conduction bands have minima at M (3 valleys). Near the valence band's top the fit misses one of HSE06's own levels by 32 meV. Valleys with a barrier of under 15 meV between them count as one.", "These bands leave out spin–orbit coupling, which our DFT code can't give with the PAW files that we made to hold 4f in the core. It would change the coefficient wherever it splits or moves a band's edge. In VASP's r²SCAN, the bands have an overlap of 1.08 eV with it, and an overlap of 1.08 eV without.", "BoltzTraP2 interpolated the bands from 721 k-points that symmetry leaves distinct, and misses further points in and around the overlap by about 5 meV.", "If the real crystal has a gap, even HSE06 may leave it too narrow or closed, since the structure was relaxed without one, which can move the bonds that set it.", "The undoped crystal's own electrons and holes change the coefficient by 10 μV/K or more up to 10²¹ per cm³ at 300 K, up to 10²¹ at 600 K and up to 10²¹ at 900 K, and the second set's often at heavier doping and lower temperature too. Those values hang on the overlap, and on giving electrons and holes the same relaxation time.", "The undoped values hang on the overlap, and the coefficient above all on the assumption that electrons and holes have the same relaxation time. At 600 and 900 K the two sets disagree even in its sign, so the bands alone don't settle it.", "The highest power factor is sought among the dopings of 10¹⁷ to 10²¹ per cm³ that give the coefficient the carriers' own sign, and leave the Fermi level within 0.5 eV of the overlap. At 900 K it is still rising at one of those limits. At 300, 600 and 900 K its coefficient is under 100 μV/K in size, so the carriers' own conduction of heat would leave a poor thermoelectric."]}, "run_times": {"this_property": ["Our DFT code, r²SCAN single point with band energies, 8 runs (6 atoms, 600 k-points): from 8 s (bands at 4 k-points) to 20 s (bands at 245 k-points) on 4 vCPUs, summing to 97 s.", "Gaussian-process model of a hybrid's correction to the bands, 4 runs: 1 to 2 s each on 4 vCPUs (AMD EPYC), summing to 6 s.", "Our DFT code, HSE06 single point with band energies, 3 runs (6 atoms, 75 k-points, light settings): from 1.7 min to 2.3 min (both of those: bands at 20 k-points) on 16 vCPUs (Intel Xeon), summing to 5.8 min.", "BoltzTraP2, band interpolation and Boltzmann transport (6 atoms, 11 bands, 721 irreducible k-points): 38 s on 4 vCPUs (AMD EPYC).", "BoltzTraP2, band interpolation and search for valleys (6 atoms, 11 bands, 721 irreducible k-points): 29 s on 4 vCPUs (AMD EPYC).", "Together these used 1.7 vCPU-hours."]}}